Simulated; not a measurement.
{"formula": "La5Mg2Mn3O15", "space_group": "P-1", "property": "electric field gradients and quadrupole couplings", "method": {"name": "r²SCAN+U (U = 1.7 eV on Mn)", "program": "dft", "known_error": "In our tests on 74 crystals, none a known magnet or with a U, 83 quadrupole couplings lay typically 10% from the measured ones, but small ones can be far off, and in four salts with nearly degenerate d orbitals Fe's Mössbauer splittings were mostly 1.6 to 3 times too large."}, "notes": ["The gradients are for atoms at rest. Vzz is the tensor's principal value of largest size. A coupling is the size of eQVzz/h, for the isotope's tabulated quadrupole moment Q (Stone, IAEA, INDC(NDS)-0833, 2021). A site's number counts its element's sites in the structure's order.", "The gradients are those of the magnetic state, whose order, uneven filling of the orbitals or slight distortion can give a site a gradient or an asymmetry that the structure's symmetry forbids. Where it makes a site's atoms differ, the largest is given. An NQR line leaves out the hyperfine field of that order, which would split it.", "The remaining notes are on the crystal's structure and ground state.", "In our tests on oxides, the gap in r²SCAN with a U missed measured ones by 0.5 eV on average, and was about as often too wide as too narrow.", "r²SCAN+U can choose the wrong magnetic order, or give one to a crystal that really has none."], "caution": "Some of these results are doubtful; see the notes after them.", "values": {"sites": {"La1": {"Vzz_1e21_V_per_m2": 7.58, "asymmetry": 0.2, "isotope": "139La", "quadrupole_coupling_size_MHz": 37.8, "highest_NQR_line_MHz": 8.06}, "La2": {"Vzz_1e21_V_per_m2": 7.8, "asymmetry": 0.07, "isotope": "139La", "quadrupole_coupling_size_MHz": 38.9, "highest_NQR_line_MHz": 8.32}, "La3": {"Vzz_1e21_V_per_m2": 8.12, "asymmetry": 0.03, "isotope": "139La", "quadrupole_coupling_size_MHz": 40.5, "highest_NQR_line_MHz": 8.67}, "La4": {"Vzz_1e21_V_per_m2": 7.66, "asymmetry": 0.22, "isotope": "139La", "quadrupole_coupling_size_MHz": 38.1, "highest_NQR_line_MHz": 8.13}, "La5": {"Vzz_1e21_V_per_m2": 8.13, "asymmetry": 0.05, "isotope": "139La", "quadrupole_coupling_size_MHz": 40.5, "highest_NQR_line_MHz": 8.68}, "Mg1": {"Vzz_1e21_V_per_m2": 0.3, "asymmetry": 0.49, "isotope": "25Mg", "quadrupole_coupling_size_MHz": 1.46, "highest_NQR_line_MHz": 0.421}, "Mg2": {"Vzz_1e21_V_per_m2": 0.31, "asymmetry": 0.45, "isotope": "25Mg", "quadrupole_coupling_size_MHz": 1.49, "highest_NQR_line_MHz": 0.43}, "Mn1": {"Vzz_1e21_V_per_m2": -0.7, "asymmetry": 0.53, "Vzz_axis": "at 74° to its shortest bond (to O)", "isotope": "55Mn", "quadrupole_coupling_size_MHz": 5.59, "highest_NQR_line_MHz": 1.6}, "Mn2": {"Vzz_1e21_V_per_m2": 0.81, "asymmetry": 0.82, "Vzz_axis": "at 70° to its shortest bond (to O)", "isotope": "55Mn", "quadrupole_coupling_size_MHz": 6.43, "highest_NQR_line_MHz": 1.75}, "Mn3": {"Vzz_1e21_V_per_m2": -0.48, "asymmetry": 0.82, "Vzz_axis": "at 73° to its shortest bond (to O)", "isotope": "55Mn", "quadrupole_coupling_size_MHz": 3.87, "highest_NQR_line_MHz": 1.05}, "Mn4": {"Vzz_1e21_V_per_m2": -0.53, "asymmetry": 0.69, "Vzz_axis": "at 75° to its shortest bond (to O)", "isotope": "55Mn", "quadrupole_coupling_size_MHz": 4.23, "highest_NQR_line_MHz": 1.18}, "O1": {"Vzz_1e21_V_per_m2": 4.72, "asymmetry": 0.34, "isotope": "17O", "quadrupole_coupling_size_MHz": 2.92, "highest_NQR_line_MHz": 0.858}, "O2": {"Vzz_1e21_V_per_m2": 4.5, "asymmetry": 0.33, "isotope": "17O", "quadrupole_coupling_size_MHz": 2.79, "highest_NQR_line_MHz": 0.819}, "O3": {"Vzz_1e21_V_per_m2": 4.85, "asymmetry": 0.3, "isotope": "17O", "quadrupole_coupling_size_MHz": 3.0, "highest_NQR_line_MHz": 0.885}, "O4": {"Vzz_1e21_V_per_m2": 4.93, "asymmetry": 0.32, "isotope": "17O", "quadrupole_coupling_size_MHz": 3.05, "highest_NQR_line_MHz": 0.898}, "O5": {"Vzz_1e21_V_per_m2": 4.71, "asymmetry": 0.32, "isotope": "17O", "quadrupole_coupling_size_MHz": 2.91, "highest_NQR_line_MHz": 0.858}, "O6": {"Vzz_1e21_V_per_m2": 4.85, "asymmetry": 0.31, "isotope": "17O", "quadrupole_coupling_size_MHz": 3.0, "highest_NQR_line_MHz": 0.885}, "O7": {"Vzz_1e21_V_per_m2": 4.91, "asymmetry": 0.32, "isotope": "17O", "quadrupole_coupling_size_MHz": 3.04, "highest_NQR_line_MHz": 0.895}, "O8": {"Vzz_1e21_V_per_m2": 4.88, "asymmetry": 0.32, "isotope": "17O", "quadrupole_coupling_size_MHz": 3.02, "highest_NQR_line_MHz": 0.889}, "O9": {"Vzz_1e21_V_per_m2": 6.62, "asymmetry": 0.18, "isotope": "17O", "quadrupole_coupling_size_MHz": 4.1, "highest_NQR_line_MHz": 1.22}, "O10": {"Vzz_1e21_V_per_m2": 4.89, "asymmetry": 0.31, "isotope": "17O", "quadrupole_coupling_size_MHz": 3.03, "highest_NQR_line_MHz": 0.892}, "O11": {"Vzz_1e21_V_per_m2": 7.07, "asymmetry": 0.16, "isotope": "17O", "quadrupole_coupling_size_MHz": 4.37, "highest_NQR_line_MHz": 1.31}, "O12": {"Vzz_1e21_V_per_m2": 7.04, "asymmetry": 0.17, "isotope": "17O", "quadrupole_coupling_size_MHz": 4.36, "highest_NQR_line_MHz": 1.3}, "O13": {"Vzz_1e21_V_per_m2": 4.49, "asymmetry": 0.32, "isotope": "17O", "quadrupole_coupling_size_MHz": 2.78, "highest_NQR_line_MHz": 0.819}, "O14": {"Vzz_1e21_V_per_m2": 4.89, "asymmetry": 0.32, "isotope": "17O", "quadrupole_coupling_size_MHz": 3.03, "highest_NQR_line_MHz": 0.891}, "O15": {"Vzz_1e21_V_per_m2": 4.93, "asymmetry": 0.33, "isotope": "17O", "quadrupole_coupling_size_MHz": 3.05, "highest_NQR_line_MHz": 0.897}}}, "structure": {"cell": {"a": 7.774, "b": 9.429, "c": 9.546, "alpha": 81.16, "beta": 66.27, "gamma": 66.59}, "sites": [["La", "2i", 0.0471, 0.3003, 0.1017], ["La", "2i", 0.1494, 0.8991, 0.3021], ["La", "2i", 0.2502, 0.4993, 0.4992], ["La", "2i", 0.3478, 0.1018, 0.6995], ["La", "2i", 0.4496, 0.6981, 0.8989], ["Mg", "2i", 0.1006, 0.5995, 0.1996], ["Mg", "2i", 0.3003, 0.8003, 0.5997], ["Mn", "1a", 0, 0, 0], ["Mn", "1d", 0.5, 0, 0], ["Mn", "2i", 0.1996, 0.2002, 0.4009], ["Mn", "2i", 0.3992, 0.4009, 0.7997], ["O", "2i", 0, 0.182, 0.8815], ["O", "2i", 0.0182, 0.3218, 0.5823], ["O", "2i", 0.0278, 0.7906, 0.636], ["O", "2i", 0.1717, 0.4115, 0.763], ["O", "2i", 0.1799, 0.8791, 0.8193], ["O", "2i", 0.2002, 0.0185, 0.5192], ["O", "2i", 0.2005, 0.381, 0.2808], ["O", "2i", 0.2201, 0.5211, 0.9803], ["O", "2i", 0.2305, 0.9888, 0.0379], ["O", "2i", 0.3732, 0.61, 0.1626], ["O", "2i", 0.3804, 0.0786, 0.2199], ["O", "2i", 0.3982, 0.2187, 0.9189], ["O", "2i", 0.4002, 0.5833, 0.6804], ["O", "2i", 0.4209, 0.7211, 0.3802], ["O", "2i", 0.4273, 0.1896, 0.4371]], "relaxed_in": "r²SCAN+U (U = 1.7 eV on Mn)", "starting_structure": "a calculated one from the Materials Project"}, "ground_state": {"method": "r²SCAN+U", "program": "dft", "energy_above_hull_meV_per_atom": 1, "magnetic_order": "antiferromagnetic"}, "notes_on_the_results": {"notes": ["By Löwdin's projections, Mn1's d orbitals hold 4.99 electrons, and dxy + dx²−y² − (dxz + dyz)/2 − dz² is −0.07, with z along the axis of Vzz; Mn2's d orbitals hold 5.16 electrons, and dxy + dx²−y² − (dxz + dyz)/2 − dz² is −0.01, with z along the axis of Vzz; Mn4's d orbitals hold 4.98 electrons, and dxy + dx²−y² − (dxz + dyz)/2 − dz² is −0.03, with z along the axis of Vzz. These counts move charge from anions to cations, so they compare only between sites with like neighbours, and to about 0.03 electron. A positive imbalance makes Vzz more positive, but uneven p orbitals, which aren't counted, often outweigh it.", "Where the asymmetry is near 1, Vzz's sign and axis say little."]}, "run_times": {"this_property": ["r²SCAN+U single point with electric field gradients (100 atoms, 36 k-points, spin-polarised): 9.6 min on 32 vCPUs (Intel Xeon).", "r²SCAN+U single point (100 atoms, 36 k-points, spin-polarised): 7.9 min on 32 vCPUs (Intel Xeon).", "Together these used 9.3 vCPU-hours."]}}